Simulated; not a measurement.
{"formula": "TiRu3P2", "space_group": "Pmc2_1", "property": "relaxed structure and formation energy", "method": {"name": "r²SCAN", "program": "dft", "known_error": "On compounds other than oxides and halides in our tests, it missed measured formation enthalpies by 0.06 eV per atom and volumes by 1.6% on average. Its competing phases and elements may have used any of our builds. Put on one zero, their energies agreed within 0.13 meV per atom in nine of ten, but about one magnetic run in fifty ended in another state."}, "notes": ["A learned potential took the relaxation's first steps, and DFT finished it. No distortion of lower symmetry was looked for, except any that an order of spins or orbitals brings, so the crystal may be unstable against one.", "The hull is built from a list of measured and predicted phases of these elements, in the same method. Most of those were relaxed by a learned potential and then loosely by DFT, which in a few left the potential's cell as it was.", "In our tests the cohesive energies of 22 transition metals missed by 0.4 eV per atom on average, and a compound carries its elements' errors in proportion.", "The states at the Fermi level are averaged over about 0.1 eV.", "A label such as Ru1 counts that element's sites, in the structure's order.", "The formation energy is relative to ω-Ti (lower in r²SCAN than its usual form), hcp Ru and black P (measured enthalpies usually start from red P or else from white P, which lies higher).", "Our list of phases has no other structure of this formula, so none was compared."], "values": {"formation_energy_eV_per_atom": -0.829, "energy_above_hull_meV_per_atom": 0, "cohesive_energy_eV_per_atom": 5.89, "band_gap_eV": 0.0, "states_at_fermi_level_per_eV_per_atom": 0.27, "unenhanced_sommerfeld_coefficient_mJ_per_K2_per_mol_of_atoms": 0.65, "density_g_per_cm3": 8.54, "volume_Å3_per_atom": 13.39, "magnetic_order": "none", "dimensions_of_bonding": 3, "is_polar": true, "nearest_neighbours_Å": {"Ru–P": 2.23, "Ti–P": 2.58}, "neighbours": {"Ti": "5 P (1 at 2.58, 2 at 2.64 and 2 at 2.73 Å), 8 Ru at 2.84 to 2.89 Å and 2 Ti at 3.36 Å [1 more P at 3.53 Å]", "Ru1": "4 P (1 at 2.23, 2 at 2.32 and 1 at 2.33 Å), 6 Ru (2 at 2.78, 2 at 2.81 and 2 at 2.90 Å) and 2 Ti at 2.84 and 2.86 Å [RuP₄ tetrahedron, angles 102 to 114°]", "Ru2": "4 P (2 at 2.31, 1 at 2.34 and 1 at 2.44 Å), 4 Ru (2 at 2.78, 1 at 2.82 and 1 at 2.83 Å) and 4 Ti (2 at 2.87 and 2 at 2.89 Å) [RuP₄ tetrahedron, angles 99 to 118°]", "Ru3": "5 P (1 at 2.36, 2 at 2.64 and 2 at 2.74 Å), 6 Ru at 2.81 to 2.90 Å and 2 Ti at 2.89 Å", "P1": "8 Ru (4 at 2.23 to 2.33 and 4 at 2.64 to 2.74 Å) and 1 Ti at 2.58 Å", "P2": "5 Ru at 2.32 to 2.44 Å and 4 Ti (2 at 2.64 and 2 at 2.73 Å)"}, "lowest_mixture_of_other_formulas": [{"formula": "Ti3Ru5P4", "space_group": "Pm", "share_of_atoms": 0.667, "formation_energy_eV_per_atom": -0.973, "structure_is_by_analogy": true}, {"formula": "Ru3P2", "space_group": "P-3m1", "share_of_atoms": 0.278, "formation_energy_eV_per_atom": -0.557, "structure_is_from": "Alexandria"}, {"formula": "Ru", "share_of_atoms": 0.056}], "energy_above_that_mixture_meV_per_atom": -25}, "structure": {"cell": {"a": 3.75, "b": 6.813, "c": 6.288}, "sites": [["Ti", "2a", 0, 0.0867, 0], ["Ru", "2a", 0, 0.317, 0.377], ["Ru", "2b", 0.5, 0.1933, 0.6737], ["Ru", "2b", 0.5, 0.4044, 0.0586], ["P", "2a", 0, 0.3805, 0.7414], ["P", "2b", 0.5, 0.132, 0.291]], "relaxed_in": "r²SCAN", "before_relaxation": {"source": "a guess, made by putting other elements into another crystal's structure, and relaxing or resizing it with learned potentials", "space_group": "Pmc2_1", "cell": {"a": 3.797, "b": 6.817, "c": 6.189}, "sites": [["Ti", "2a", 0, 0.0834, 0], ["Ru", "2a", 0, 0.3182, 0.37], ["Ru", "2b", 0.5, 0.1901, 0.6667], ["Ru", "2b", 0.5, 0.4035, 0.0499], ["P", "2a", 0, 0.372, 0.7489], ["P", "2b", 0.5, 0.1336, 0.2874]]}}, "notes_on_the_results": {"notes": ["Through its 5 P, Ti shares edges with 4 Ti and 8 Ru, and corners with 4 Ti (Ti–P–Ti 139°) and 12 Ru. Through its 4 P, Ru1 shares edges with 2 Ti and 6 Ru, and corners with 6 Ti and 10 Ru (Ru–P–Ru 108 to 137°). Through its 4 P, Ru2 shares edges with 4 Ti and 4 Ru, and corners with 2 Ti and 14 Ru (Ru–P–Ru 109 to 143°). Through its 5 P, Ru3 shares edges with 2 Ti and 10 Ru, and corners with 4 Ti and 12 Ru (Ru–P–Ru 118 to 143°).", "The relaxed crystal is itself among the listed phases, one built by analogy with a form of TcRu₃P₂.", "No lower state came from starting with parallel or opposed spins.", "It has no gap, as the valence and conduction bands overlap, by at least 0.25 eV."]}, "run_times": {"relaxation_and_ground_state": ["The learned potential PET-MAD, first guess at the structure, which DFT may not use (12 atoms): 13 s on 4 vCPUs (AMD EPYC).", "r²SCAN single point, 7 runs (12 atoms): from 13 s (240 k-points, light settings) to 29 s (224 k-points, spin-polarised, light settings) on 4 vCPUs (AMD EPYC), summing to 2.3 min.", "r²SCAN single point, 6 runs: from 11 s (12 atoms, 224 k-points, spin-polarised, light settings) to 25 s (24 atoms, 120 k-points, spin-polarised, light settings) on 16 vCPUs (AMD EPYC), summing to 2.0 min.", "r²SCAN relaxation (12 atoms, 224 k-points, 7 steps): 15 s on 16 vCPUs (AMD EPYC).", "r²SCAN single point with band energies, 2 runs (12 atoms, 300 k-points): 16 s (bands at 254 k-points) and 28 s (bands at 767 k-points) on 16 vCPUs (AMD EPYC).", "r²SCAN single point with band energies, 2 runs (12 atoms, 300 k-points, bands at 20 k-points): 26 to 27 s each on 4 vCPUs (AMD EPYC).", "Together these used 61 vCPU-minutes."]}}